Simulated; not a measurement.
{"property": "core-level binding energies and their shifts (XPS)", "surface": "bare Al(111)", "species": "What this step leaves on the surface.", "step": "Dissociative adsorption, on bare Al(111): RuCp₂ dissociates at its bond to Cp", "equation": "RuCp₂ → Ru(C₅H₅)* + C₅H₅*", "notation": "A star marks what is bound to the surface. Cp is cyclopentadienyl.", "molecules": ["RuCp₂, bis(cyclopentadienyl)ruthenium"], "structure_from": "r²SCAN+rVV10 in our DFT code relaxed it, after a search with a learned potential. In that functional the step's energy is -1.66 eV, where a negative one is downhill. That doesn't show that the step occurs, and the product may have lower forms.", "series": ["Core levels after a step on several surfaces: RuCp₂ dissociates at its bond to Cp, changing the surface", "Core levels after a step on bare Al(111): M(C₅H₅)₂ dissociates at its bond to Cp, changing the central atom M"], "slab": "The slab was cut from the bulk crystal, with 4 atomic layers. The lowest 2 are held at the bulk's places. Here its cell has 64 Al, Ru, 10 C and 10 H in all, on 1.10 nm², which makes 0.91 of the added species per nm².", "definition": "A binding energy is the energy that takes one electron out of that atom's core shell, with the other electrons relaxed and the nuclei held, as in the main line of an X-ray photoelectron spectrum (XPS). It counts from the Fermi level. For a shift from a gas, the clean face's work function is added. A shift is this line less the other, so that a positive one is a higher binding energy. Its initial-state part is the change in the depth of the shell's Kohn–Sham level without a hole, and its final-state part is the rest, which is negative where the hole is better screened. Satellites, multiplets and vibrations are left out.", "method": "Plane-wave PAW DFT in VASP 6.6.1, in r²SCAN, RPBE and PBEsol, all on that one structure, with a cutoff of 450 eV, real-space projectors, Gaussian smearing of 0.15 eV, a Γ-centred 3×3 mesh, and the Coulomb kernel cut off across the vacuum. The PAW files are Al_GW, Ru, C and H. Each energy is the difference of two self-consistent total energies, with and without the hole (ΔSCF). The hole is spherical and has no spin, and the rest of the core is frozen. The runs have no spin. The electron goes to the Fermi level. Our own classical correction, for a charge and its mirror image with the calculated dipole, takes out the repulsion of the hole's periodic images. Charges are Bader's, from critic2, and count the hole's own. They're only a rough guide to a shift, since a hole makes its atom's basin swell, and the border between two atoms of one element moves easily. So a species' gain of Bader electrons overstates what the hole draws from the slab, most of all where its atom is bonded to the surface. A bond here is a distance within about 0.4 Å of the sum of two covalent radii.", "scale": "The calculation gives only differences, so each functional is made to match one measured line of each element, which no shift depends on: Ru 3d5/2 at 280 eV from the Fermi level in ruthenium (as given by the X-Ray Data Booklet); C 1s at 290.84 eV in CH4 gas (as given by Wang and Chong, 2025); Al 2p3/2 at 72.7 eV from the Fermi level in aluminium (as given by Preobrajenski et al., 2021).", "known_errors": "Our lab check was on faces of metals, clean and with atoms or small molecules. r²SCAN missed 19 measured shifts of the substrate's own top atoms by 0.07 eV on average, or 20% of their mean size (RPBE by 0.06 eV and PBEsol by 0.06 eV), and by 0.1 at most, and had the right sign in 15 of the 15 of 0.2 eV or more. It missed 34 binding energies by 0.20 eV on average, or 0.05% (RPBE by 0.26 eV and PBEsol by 0.27 eV), and by 0.7 at most. In a change of those from one species or surface to another it missed by 0.29 eV, or 23% of the changes' mean size. That met our own marks. It had no case like this one, with such a species on this sort of substrate, so these values' errors may be larger. A transition metal's own line in a compound is less sure: r²SCAN missed 6 measured shifts of Ti, Cr, Fe and Co between gases by 0.45 eV on average, or 18% (HSE06 by 0.30 eV). The scale of Ru is set in a metallic crystal, and carries over to other materials less well. On such scales r²SCAN's binding energies of gases were off from measurements by -0.1 to +0.1 eV for Sn, -1.2 to -0.3 eV for Ti, -1.1 to -0.3 eV for Cr, +0.3 to +0.4 eV for Fe and +0.2 to +0.9 eV for Co (at most 0.3%), and no other element was tested. A distance between such a line and another element's has that error too, and shifts between like compounds should be surer. On the molecules by which we chose the PAW files, r²SCAN's shifts differed on average from those of all-electron PySCF, whose whole core relaxes, by 0.34 eV for Ru (5%; 3 molecules; 0.07 eV in the final-state part alone), 0.05 eV for C (1%; 10 molecules; 0.03 eV in the final-state part alone) and 0.15 eV for Al (6%; 6 molecules; 0.09 eV in the final-state part alone). In tests on Al, Cu or Ru, a line moved by 0.02 eV on average and 0.07 at most with the holes twice as far apart, at the same coverage (6 holes, in PBEsol); by 0.01 eV on average and 0.02 at most with a finer k-mesh (6 holes, in PBEsol); by 0.04 eV on average and 0.14 at most with a cutoff of 600 eV and exact projectors (6 holes, in r²SCAN). At the top of a tall species the holes' distance moved one by 0.11 eV. No thicker slab of a metal was tested. No shift of a surface species from a free molecule was checked against measurements, and such a one also has the error of the face's vacuum level. The lines are for this coverage, and include the field of the species in the other cells. In three PBEsol tests outside metals, a quarter of the coverage moved a line by 0.14 to 0.37 eV, or 14 to 27% of the species' change to the vacuum level. A line also depends on its structure: bonds 0.02 Å shorter moved one molecule's Hf 4f by 0.22 eV.", "substrate": {"about": "Its own lines are of a hole in a supercell of 64 atoms of the bulk crystal, at the slab's calculated lattice. The scales' crystals have lattices of their own, so even a pure metal's line can differ a little from the one that sets its scale.", "binding_energy_eV": {"Al 2p3/2": {"r²SCAN": 72.65, "RPBE": 72.64, "PBEsol": 72.64}}, "clean_face's_work_function_eV": {"r²SCAN": 4.07, "RPBE": 3.97, "PBEsol": 4.1}, "work_function_with_the_species_in_r²SCAN_eV": 3.73}, "lines": [{"line": "Ru 3d5/2", "atom": "Ru1", "which_is": "Ru in C5H5Ru, bonded to 5 C, and to 4 Al of the surface", "atoms_like_it_with_itself": 1, "bond_lengths_ang": {"C": [2.24, 2.25, 2.26, 2.26, 2.27], "surface Al": [2.36, 2.37, 2.54, 2.66]}, "height_over_the_clean_face's_outermost_heavy_atom_ang": 1.5, "binding_energy_eV": {"r²SCAN": 279.39, "RPBE": 279.39, "PBEsol": 279.34}, "shifts": [{"from": "free RuCp2's Ru bonded to 10 C", "eV": {"r²SCAN": -2.3, "RPBE": -2.3, "PBEsol": -2.27}, "initial-state_part_in_r²SCAN_eV": 0.6, "final-state_part_in_r²SCAN_eV": -2.9}], "in_r²SCAN": {"bader_charge_without_and_with_the_hole_e": [-1.98, -1.91], "species'_gain_of_bader_electrons_with_the_hole": 0.84, "correction_for_the_hole's_images_already_included_eV": 0.0}}, {"line": "C 1s", "atom": "C2", "which_is": "C in C5H5, bonded to H and 2 C, and to Al of the surface", "atoms_like_it_with_itself": 1, "bond_lengths_ang": {"H": [1.08], "C": [1.43, 1.43], "surface Al": [2.35]}, "height_over_the_clean_face's_outermost_heavy_atom_ang": 2.6, "binding_energy_eV": {"r²SCAN": 284.26, "RPBE": 284.23, "PBEsol": 284.34}, "shifts": [{"from": "free RuCp2's C bonded to H, 2 C and Ru", "eV": {"r²SCAN": -1.76, "RPBE": -1.82, "PBEsol": -1.77}, "initial-state_part_in_r²SCAN_eV": 0.38, "final-state_part_in_r²SCAN_eV": -2.14}], "in_r²SCAN": {"bader_charge_without_and_with_the_hole_e": [-0.3, -1.36], "species'_gain_of_bader_electrons_with_the_hole": 0.56, "correction_for_the_hole's_images_already_included_eV": -0.01}}, {"line": "C 1s", "atom": "C3", "which_is": "C in C5H5Ru, bonded to H, 2 C and Ru", "atoms_like_it_with_itself": 5, "bond_lengths_ang": {"H": [1.08], "C": [1.42, 1.43], "Ru": [2.26]}, "height_over_the_clean_face's_outermost_heavy_atom_ang": 3.4, "binding_energy_eV": {"r²SCAN": 284.69, "RPBE": 284.66, "PBEsol": 284.76}, "shifts": [{"from": "free RuCp2's C bonded to H, 2 C and Ru", "eV": {"r²SCAN": -1.33, "RPBE": -1.39, "PBEsol": -1.36}, "initial-state_part_in_r²SCAN_eV": 0.88, "final-state_part_in_r²SCAN_eV": -2.21}], "in_r²SCAN": {"bader_charge_without_and_with_the_hole_e": [-0.12, -1.24], "species'_gain_of_bader_electrons_with_the_hole": 0.78, "range_of_the_like_atoms'_initial-state_shifts_from_this_one_eV": [-0.01, 0.06], "correction_for_the_hole's_images_already_included_eV": -0.02}}, {"line": "C 1s", "atom": "C4", "which_is": "C in C5H5, bonded to H and 2 C", "atoms_like_it_with_itself": 4, "bond_lengths_ang": {"H": [1.08], "C": [1.4, 1.43]}, "height_over_the_clean_face's_outermost_heavy_atom_ang": 2.7, "binding_energy_eV": {"r²SCAN": 284.18, "RPBE": 284.14, "PBEsol": 284.25}, "shifts": [{"from": "free RuCp2's C bonded to H, 2 C and Ru", "eV": {"r²SCAN": -1.83, "RPBE": -1.91, "PBEsol": -1.87}, "initial-state_part_in_r²SCAN_eV": 0.35, "final-state_part_in_r²SCAN_eV": -2.18}], "in_r²SCAN": {"bader_charge_without_and_with_the_hole_e": [-0.21, -1.31], "species'_gain_of_bader_electrons_with_the_hole": 0.57, "range_of_the_like_atoms'_initial-state_shifts_from_this_one_eV": [-0.02, 0.23], "correction_for_the_hole's_images_already_included_eV": -0.01}}, {"line": "Al 2p3/2", "atom": "Al5", "which_is": "surface Al bonded to 7 Al, and to C of the species", "atoms_like_it_with_itself": 1, "bond_lengths_ang": {"Al": "2.76 to 2.97", "species C": [2.35]}, "height_over_the_clean_face's_outermost_heavy_atom_ang": 0.3, "binding_energy_eV": {"r²SCAN": 72.98, "RPBE": 73.01, "PBEsol": 73.02}, "shifts": [{"from": "the substrate's own line", "eV": {"r²SCAN": 0.33, "RPBE": 0.37, "PBEsol": 0.38}, "initial-state_part_in_r²SCAN_eV": 0.37, "final-state_part_in_r²SCAN_eV": -0.04}], "in_r²SCAN": {"bader_charge_without_and_with_the_hole_e": [0.52, -0.81], "correction_for_the_hole's_images_already_included_eV": 0.0}}, {"line": "Al 2p3/2", "atom": "Al6", "which_is": "surface Al bonded to 9 Al, and to Ru of the species", "atoms_like_it_with_itself": 1, "bond_lengths_ang": {"Al": "2.85 to 2.99", "species Ru": [2.54]}, "height_over_the_clean_face's_outermost_heavy_atom_ang": 0.1, "binding_energy_eV": {"r²SCAN": 72.73, "RPBE": 72.76, "PBEsol": 72.79}, "shifts": [{"from": "the substrate's own line", "eV": {"r²SCAN": 0.08, "RPBE": 0.12, "PBEsol": 0.15}, "initial-state_part_in_r²SCAN_eV": 0.03, "final-state_part_in_r²SCAN_eV": 0.05}], "in_r²SCAN": {"bader_charge_without_and_with_the_hole_e": [0.69, -0.8], "correction_for_the_hole's_images_already_included_eV": 0.0}}, {"line": "Al 2p3/2", "atom": "Al7", "which_is": "surface Al bonded to 8 Al, and to Ru of the species", "atoms_like_it_with_itself": 2, "bond_lengths_ang": {"Al": "2.60 to 2.95", "species Ru": [2.36]}, "height_over_the_clean_face's_outermost_heavy_atom_ang": -0.1, "binding_energy_eV": {"r²SCAN": 72.16, "RPBE": 72.23, "PBEsol": 72.25}, "shifts": [{"from": "the substrate's own line", "eV": {"r²SCAN": -0.49, "RPBE": -0.41, "PBEsol": -0.39}, "initial-state_part_in_r²SCAN_eV": -0.6, "final-state_part_in_r²SCAN_eV": 0.11}], "in_r²SCAN": {"bader_charge_without_and_with_the_hole_e": [0.74, -1.32], "correction_for_the_hole's_images_already_included_eV": 0.0}}, {"line": "Al 2p3/2", "atom": "Al8", "which_is": "surface Al bonded to 8 Al, and to Ru of the species", "atoms_like_it_with_itself": 1, "bond_lengths_ang": {"Al": "2.76 to 2.98", "species Ru": [2.66]}, "height_over_the_clean_face's_outermost_heavy_atom_ang": 0.2, "binding_energy_eV": {"r²SCAN": 72.78, "RPBE": 72.82, "PBEsol": 72.85}, "shifts": [{"from": "the substrate's own line", "eV": {"r²SCAN": 0.13, "RPBE": 0.17, "PBEsol": 0.2}, "initial-state_part_in_r²SCAN_eV": 0.18, "final-state_part_in_r²SCAN_eV": -0.05}], "in_r²SCAN": {"bader_charge_without_and_with_the_hole_e": [0.69, -0.7], "correction_for_the_hole's_images_already_included_eV": 0.0}}], "agreement_of_the_functionals": {"shifts_whose_sign_they_agree_on": 7, "shifts_whose_sign_they_disagree_on": 0, "other_shifts_within_0.1_eV_of_zero_in_one_or_more": 1, "their_mean_span": "0.06 eV, or 6% of the shifts' mean size"}, "clean_face's_top_atoms'_binding_energies_in_r²SCAN_eV": ["Al bonded to 9 Al, 0.0 Å deep: 72.58", "Al bonded to 12 Al, 2.3 Å deep: 72.63"], "structure": {"about": "In Å, with z along the outward normal. The atoms with lines are numbered, and the rest of the species and the slab's nearest atoms follow.", "cell_ang": [[11.281, 0.0, 0.0], [-5.641, 9.77, 0.0], [0.0, 0.0, 21.0]], "atoms": ["Ru1 0.00 0.00 0.00", "C2 -2.08 6.07 1.05", "C3 -0.01 -1.31 1.84", "C4 0.20 5.84 1.16", "Al5 -2.34 6.27 -1.27", "Al6 1.84 -1.02 -1.42", "Al7 -1.03 -1.40 -1.60", "Al8 -2.00 1.16 -1.31", "C -1.14 -0.45 1.88", "C -0.65 0.90 1.96", "C 0.77 0.86 1.96", "C 1.17 -0.51 1.87", "H -0.04 -2.39 1.79", "H -2.17 -0.75 1.90", "H -1.26 1.79 2.06", "H 1.44 1.70 2.03", "H 2.19 -0.87 1.88", "C -0.38 4.54 1.20", "C -0.84 6.78 1.13", "C -1.77 4.68 1.16", "H 0.16 3.61 1.28", "H 1.25 6.07 1.28", "H -0.73 7.85 1.17", "H -3.05 6.50 1.26", "H -2.49 3.88 1.22", "Al 0.70 1.62 -1.58", "Al -2.33 -3.65 -1.57", "Al -0.86 -2.78 -3.88", "Al 0.49 6.25 -1.48", "Al -3.77 -1.16 -1.60", "Al -5.08 6.04 -1.59", "Al -2.28 -0.31 -3.83", "Al -0.87 3.87 -1.57", "Al -0.95 8.72 -1.61", "Al 0.52 -0.30 -3.87", "Al -3.70 7.04 -3.80", "Al -0.87 2.15 -3.83", "Al -3.61 3.65 -1.60", "Al -2.32 9.50 -3.84", "Al -2.14 11.18 -1.57", "Al -4.97 1.29 -1.52", "Al -0.91 7.03 -3.84", "Al -2.30 4.61 -3.85", "Al -3.67 2.11 -3.86", "Al 2.02 3.85 -1.61"]}, "run_times": ["the ground state of a slab in VASP, in PBEsol and then RPBE and then r²SCAN (85 atoms): 425 s on 16 vCPUs (AMD EPYC).", "a core hole of a slab in VASP, in PBEsol and then RPBE and then r²SCAN, 8 runs (85 atoms): 365 to 782 s each on 16 vCPUs (AMD EPYC, Intel Xeon)."]}